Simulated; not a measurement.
{"formula": "Ti5Fe4In", "space_group": "P4/mmm", "property": "orbital make-up of the electronic states", "method": {"name": "r²SCAN, with Löwdin's projections of the states", "program": "our DFT code", "known_error": "In our tests on 61 crystals, our DFT code and VASP agreed within 0.05 eV on a centre and 1 point on a share nine times in ten, but another choice of orbitals often changes a share by 10 to 60% of itself, and typically moves a centre by 0.1 eV, or by 0.3 for an early metal's d and 0.7 for a metal's p."}, "notes": ["Our DFT code projects the states on free atoms' orbitals, made orthogonal by Löwdin's method, and our own script averages over energy, so counts and shares are approximate.", "A shell's centre is the mean energy of the middle 80% of its filled states, over all its element's atoms, and its marks are the means around their 10% and 90% points. Its count includes its share of the bonds, so a formally empty shell has one too.", "Energies are from the Fermi level, and states are counted down to −12 eV, or −17 for Ti 3d, In 5s and In 5p. A shell may have gaps between its marks, so its centre is a mean and needn't be a level. Weight in a distant band can pull a mark far out, and the centre too.", "Densities of states are of both spins, and are converged to about 5%, except beside narrow peaks and in dips. Those at the Fermi level are averaged over about 0.1 eV, so beside a steep edge they take in its tail.", "The rest of the states lies in shells that aren't named, such as most elements' outer s, or in no orbital, as between the atoms. Most metals' empty p shells aren't projected on, so their neighbours' counts and shares take in part of that weight.", "These states are calculated without spin–orbit coupling, which would split In 5p.", "The remaining notes are on the crystal's structure and ground state.", "r²SCAN puts the magnetic metals Cr, Fe and Co too low in energy beside many of their compounds, so one that has been made can seem unstable, most of all where that element is among its competing phases.", "r²SCAN can give a metal moments that are too large, or that the real one lacks, and can choose the wrong order."], "caution": "The crystal's structure or ground state is in some doubt; see the notes after the results.", "values": {"filled_shells": {"Ti 3d": {"electrons_per_atom": 2.9, "centre_eV": -1.91, "lower_mark_eV": -3.7, "upper_mark_eV": -0.5}, "Fe 3d": {"electrons_per_atom": 6.9, "centre_eV": -2.09, "lower_mark_eV": -3.4, "upper_mark_eV": -0.7}, "In 5s": {"electrons_per_atom": 1.1, "centre_eV": -6.25, "lower_mark_eV": -9.0, "upper_mark_eV": -2.7}, "In 5p": {"electrons_per_atom": 2.6, "centre_eV": -3.08, "lower_mark_eV": -7.0, "upper_mark_eV": -0.7}}, "states_at_the_fermi_level_per_eV_per_atom": 0.71, "mean_states_per_eV_per_atom_in_ranges_from_the_fermi_level": {"−1.5 to 0 eV": 1.07, "−0.3 to 0 eV": 0.75, "0 to 0.3 eV": 0.61, "0 to 1.5 eV": 0.87}, "shares_at_the_fermi_level_percent": {"Ti 3d": 46, "Fe 3d": 37, "In 5p": 4, "the rest": 13}, "states_at_the_fermi_level_per_eV_per_atom_of_its_element": {"Ti 3d": 0.65, "Fe 3d": 0.66, "In 5s": 0.018, "In 5p": 0.27}}, "structure": {"cell": {"a": 3.024, "c": 16.097}, "sites": [["Ti", "1a", 0, 0, 0], ["Ti", "2g", 0, 0, 0.1852], ["Ti", "2g", 0, 0, 0.3673], ["Fe", "2h", 0.5, 0.5, 0.0929], ["Fe", "2h", 0.5, 0.5, 0.281], ["In", "1d", 0.5, 0.5, 0.5]], "relaxed_in": "r²SCAN", "starting_structure": "a calculated one from the Alexandria database"}, "ground_state": {"method": "r²SCAN", "program": "our DFT code", "energy_above_hull_meV_per_atom": 29, "magnetic_order": "ferrimagnetic", "kind_of_order_is_decided_in_this_method": false}, "notes_on_the_results": {"notes": ["Within 1.5 eV of the Fermi level the density of states, per eV and atom and averaged over about 0.1 eV, is highest (1.52) at the upper end of that range. Within 1.5 eV of the Fermi level it is lowest (0.55) at +0.30 eV.", "The remaining notes are on the crystal's structure and ground state.", "The magnetic order is undecided, since the lowest states are too close to rank with confidence."]}, "run_times": {"this_property": ["Our DFT code, r²SCAN single point with density of states (10 atoms, 432 k-points, 1,936-point k-mesh for the density of states, spin-polarised): 57 s on 16 vCPUs (AMD EPYC)."]}}